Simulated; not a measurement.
{"formula": "Ca4ZnFe3Si8O24", "space_group": "P2", "property": "refractive index and optical absorption", "method": {"name": "r²SCAN+U by independent particles, moved to HSE06's gap, without excitons, local fields, phonons or spin–orbit coupling", "program": "dft", "known_error": "We have no test on magnets, and in our tests on 54 other crystals with direct gaps over 1.2 eV, it missed the refractive index measured below the gap by 3% on average."}, "notes": ["In a magnet one shift for all transitions is crude, and those within an ion's own shell, which colour many such crystals, are missing.", "The onsets share the error of HSE06's gap. In our tests on 44 magnetic insulators of 3d metals, HSE06 missed the measured gap, mostly an edge of absorption, by 0.7 eV on average, and was usually too wide.", "The remaining notes are on the crystal's structure and ground state.", "In our tests on oxides, the gap in r²SCAN with a U missed measured ones by 0.5 eV on average, and was about as often too wide as too narrow.", "r²SCAN+U can choose the wrong magnetic order, or give one to a crystal that really has none."], "caution": "The crystal's structure or ground state is in some doubt; see the notes after the results.", "structure": {"cell": {"a": 5.258, "b": 9.012, "c": 9.837, "beta": 104.99}, "sites": [["Ca", "1a", 0, 0, 0], ["Ca", "1b", 0, 0.4975, 0.5], ["Ca", "1c", 0.5, 0.5982, 0], ["Ca", "1d", 0.5, 0.0982, 0.5], ["Zn", "1a", 0, 0.3917, 0], ["Fe", "1b", 0, 0.8892, 0.5], ["Fe", "1c", 0.5, 0.2059, 0], ["Fe", "1d", 0.5, 0.7064, 0.5], ["Si", "2e", 0.0144, 0.7035, 0.2115], ["Si", "2e", 0.0182, 0.2064, 0.7127], ["Si", "2e", 0.4802, 0.3909, 0.2869], ["Si", "2e", 0.4855, 0.8892, 0.7884], ["O", "2e", 0.0729, 0.0522, 0.363], ["O", "2e", 0.0766, 0.5487, 0.8631], ["O", "2e", 0.0952, 0.706, 0.3802], ["O", "2e", 0.0971, 0.2095, 0.8813], ["O", "2e", 0.2425, 0.3185, 0.3505], ["O", "2e", 0.2472, 0.8153, 0.8505], ["O", "2e", 0.253, 0.7774, 0.1495], ["O", "2e", 0.2591, 0.2785, 0.6513], ["O", "2e", 0.3955, 0.3891, 0.1177], ["O", "2e", 0.4048, 0.889, 0.6197], ["O", "2e", 0.4253, 0.0434, 0.1359], ["O", "2e", 0.4268, 0.5447, 0.6375]], "relaxed_in": "r²SCAN+U (U = 2.5 eV on Fe)", "starting_structure": "a calculated one from the Materials Project"}, "values": {"refractive_index_at_long_wavelengths": 1.74, "electronic_permittivity": 3.02, "refractive_index_at_589_nm": 1.76, "refractive_index_at_589_nm_by_polarisation": {"at 37° from a": 1.74, "along b": 1.75, "at 52° from c": 1.77}, "birefringence_at_long_wavelengths": 0.029, "birefringence_at_589_nm": 0.03, "abbe_number": 54, "onset_of_direct_absorption_at_1_per_μm_eV": 3.71, "onset_above_band_gap_eV": 0.21, "onset_of_direct_absorption_at_10_per_μm_eV": 6.6, "direct_absorption_at_589_nm_per_μm": 0, "efficiency_of_an_ideal_solar_cell_0.5_μm_thick_by_direct_absorption_percent": 0.2}, "ground_state": {"method": "r²SCAN+U", "program": "dft", "energy_above_hull_meV_per_atom": 3, "magnetic_order": "ferrimagnetic", "kind_of_order_is_decided_in_this_method": false}, "notes_on_the_results": {"notes": ["Every transition is moved up by 0.48 eV, which makes the least direct gap 3.55 eV, as in HSE06. The band gap in HSE06 is 3.50 eV, and without phonons nothing is absorbed between the two. The calculated cell is nearly 2 copies of a smaller one, whose bands it folds together, so the least direct gap here may be an indirect gap of that smaller cell.", "The transition across r²SCAN+U's least direct gap, at Γ in this cell's folded zone, is forbidden or nearly so: its Kane energy 2|p|²/m is under 0.01 eV. The first transition at that point whose mean Kane energy is 1 eV or more lies 2.65 eV higher.", "Some polarisation reaches 1 per μm at 3.67 eV, and each has done so by 5.40 eV. But they don't all reach it at once until 5.97 eV.", "Up to 11 eV, the mean ε₂, smoothed by 0.1 eV, has a peak of 3.6 at 10.2 eV.", "The remaining notes are on the crystal's structure and ground state.", "The magnetic order is undecided, since the lowest states are too close to rank with confidence."]}, "run_times": {"this_property": ["HSE06 single point with band energies, 2 runs (40 atoms, 12 k-points, bands at 7 k-points, spin-polarised): 2.1 to 2.3 min each on 16 vCPUs (AMD EPYC).", "PBEsol+U single point, 2 runs (40 atoms, 6 k-points, spin-polarised): 16 to 22 s each on 4 vCPUs (AMD EPYC).", "PBEsol+U search for the lowest filling of the orbitals (40 atoms, 6 k-points, spin-polarised, light settings): 5.2 min on 4 vCPUs (AMD EPYC).", "r²SCAN+U single point with independent-particle optics (40 atoms, 84 k-points, 279 bands, k·p interpolation between the k-points, spin-polarised): 2.6 min on 16 vCPUs (AMD EPYC).", "r²SCAN+U single point with independent-particle optics (40 atoms, 84 k-points, 1 k-point for the optics, 94 empty bands, spin-polarised): 4.9 min on 16 vCPUs (AMD EPYC).", "Together these used 3.6 vCPU-hours."]}}